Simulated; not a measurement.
{"formula": "Sr4AsP2", "space_group": "I-42d", "property": "electric field gradients and quadrupole couplings", "method": {"name": "r²SCAN+rVV10", "program": "dft", "known_error": "In our tests on 74 crystals, 83 quadrupole couplings of various elements lay typically 10% from the measured ones, and within 25% four times in five, though small ones can be far off."}, "notes": ["The gradients are for atoms at rest. Vzz is the tensor's principal value of largest size. A coupling is the size of eQVzz/h, for the isotope's tabulated quadrupole moment Q (Stone, IAEA, INDC(NDS)-0833, 2021)."], "caution": "Some of these results are doubtful; see the notes after them.", "structure": {"cell": {"a": 9.293, "c": 9.258}, "sites": [["Sr", "16e", 0.0706, 0.1783, 0.3078], ["As", "4a", 0, 0, 0], ["P", "8d", 0.3743, 0.25, 0.125]], "relaxed_in": "r²SCAN+rVV10", "starting_structure": "a calculated one from the Alexandria database"}, "values": {"sites": {"Sr": {"Vzz_1e21_V_per_m2": -2.74, "asymmetry": 0.29, "isotope": "87Sr", "quadrupole_coupling_size_MHz": 20.2, "highest_NQR_line_MHz": 3.35}, "As": {"Vzz_1e21_V_per_m2": 3.5, "asymmetry": 0.0, "Vzz_axis": "along c", "isotope": "75As", "quadrupole_coupling_size_MHz": 26.3, "highest_NQR_line_MHz": 13.2}, "P": {"Vzz_1e21_V_per_m2": 1.67, "asymmetry": 0.73}}}, "ground_state": {"method": "r²SCAN+rVV10", "program": "dft", "energy_above_hull_meV_per_atom": 59, "magnetic_order": "none"}, "notes_on_the_results": {"notes": ["By Löwdin's projections, As's p orbital along the axis of Vzz holds 1.29 electrons, and the two across it 1.32 each on average. These counts move charge from anions to cations, so they compare only between sites with like neighbours, and to about 0.03 electron. In our tests an imbalance of under 0.2 electron followed the gradient poorly.", "At Sr and P, a coarser mesh of k-points may change the gradient by up to a quarter, or by 0.04 × 10²¹ V/m² where it is small."]}, "run_times": {"this_property": ["r²SCAN+rVV10 single point with electric field gradients, 2 runs (14 atoms): 14 s (6×6×6 k-mesh) and 18 s (8×8×8 k-mesh) on 16 vCPUs (AMD EPYC).", "r²SCAN+rVV10 single point (14 atoms, 6×6×6 k-mesh): 16 s on 16 vCPUs (AMD EPYC).", "Together these used 13 vCPU-minutes."]}}